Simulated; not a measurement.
{"formula": "LiCeZr2N4", "space_group": "Cmcm", "property": "altermagnetism and spin splitting", "method": {"name": "r²SCAN", "program": "dft", "known_error": "Its classing of a given order agreed with a second analysis for all 137 antiferromagnets in our tests, so it is as sure as the calculated order and structure."}, "notes": ["The remaining notes are on the crystal's structure and ground state.", "r²SCAN leaves the 4f electron of trivalent Ce at the Fermi level, which can make an insulator a metal. A partly filled 4f shell has several states in r²SCAN, and a calculation can end in one that is up to 0.1 eV per atom above the lowest.", "r²SCAN can give a metal moments that are too large, or that the real one lacks, and can choose the wrong order."], "values": {"is_altermagnet": false, "largest_spin_moment_within_a_sphere_μB": 0.66}, "structure": {"cell": {"a": 3.292, "b": 10.786, "c": 11.015}, "sites": [["Li", "4c", 0, 0.1596, 0.25], ["Ce", "4c", 0, 0.8934, 0.25], ["Zr", "8f", 0, 0.3669, 0.5561], ["N", "4a", 0, 0, 0], ["N", "4c", 0, 0.5577, 0.25], ["N", "8f", 0, 0.2654, 0.1123]], "relaxed_in": "r²SCAN", "starting_structure": "a calculated one from the Alexandria database"}, "ground_state": {"method": "r²SCAN", "program": "dft", "energy_above_hull_meV_per_atom": 0, "magnetic_order": "antiferromagnetic"}, "notes_on_the_results": {"notes": ["In the calculated order, spins are opposed in all of the Ce–Ce pairs at 3.29 Å. The real crystal's pattern can be another.", "It isn't an altermagnet, since a translation takes one spin's atoms to the other's, which makes the two spins' bands the same at every k-point. None of the orders that were searched is one."]}}